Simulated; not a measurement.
{"material": "Nb₃Ga on GaP(001)", "family": "metallic compounds on III–V and II–VI semiconductors", "design": {"semiconductor": "GaP", "face": "(001)", "contact": "Nb3Ga"}, "name": "Nb₃Ga on GaP(001)", "semiconductor": "GaP", "semiconductor_face": "(001)", "contact": "Nb3Ga", "contact_structure": "relaxed from COD 1522559", "contact_space_group": "Pm-3n", "spin": "none, so any magnetic order is left out", "terminating_element": null, "segregated_element": null, "method": "Periodic cells of alternating semiconductor and contact, each with two interfaces and its own orientation of the contact, which takes the strain. The learned potential PET-MAD chose each cell's endings and arrangement. Our DFT code then relaxed all but the semiconductor's middle in r²SCAN (PAW, 480 eV). A barrier joins r²SCAN's Fermi level to the bulk's HSE06 band edges through the electrostatic potential in that middle, with spin–orbit coupling in the valence edge. It and the interface energy are means of the cell's two interfaces. The interface energy is against the bulk semiconductor and the strained contact, whose strain energy is the learned potential's, at the chemical potentials given, which are in the middle of any range that is left free, and against the pure element for any added atoms. That with no reservoir has each cell at the potentials that favour it least, of those that the two crystals allow. A relaxation has settled once its forces are under 0.12 eV/Å and the next step promises under 0.03 eV, or once they are under 0.35 eV/Å and two steps have gained under 0.03 eV.", "check_against_measurements": {"summary": "This method failed its comparison with measurements on such contacts. Against 47 published barriers of cleanly laid contacts on III–V crystals, nearly all pure metals and two on an antimony-covered face, it was 0.30 eV off (root mean square), and 0.19 eV too low on average. The difference between two contacts on one crystal was 0.22 eV off, which is worse than the 0.17 eV of predicting none, though the difference between two semiconductors under one metal did beat that. These compounds, the ordered alloys and interface energies are unchecked. So these values are this method's, and aren't known to be a real contact's.", "properties": {}}, "notes": ["every interface is clean and at 0 K; the search lets the outer 3 to 4 Å of each crystal mix, which for a reactive metal can take up most or all of the contact, as that may be only 11 Å thick", "the search is short and can miss the lowest arrangement, and the barriers have no image lowering or band bending", "the k-mesh is shifted to leave out the zone's centre, so states at a band's very edge aren't sampled; a negative barrier means that the Fermi level lies in the band, and its size is rough", "VASP supplied the band edges' small steps from the k-mesh to the true extrema, and the spin–orbit shift"], "caution": "Some of these results are doubtful; see the notes after them.", "electron_barrier_eV": 0.96, "hole_barrier_eV": 1.27, "hse06_band_gap_eV": 2.23, "interface_energy_J_per_m2": 0.54, "interface_energy_with_no_reservoir_J_per_m2": 0.87, "values_are": "means over the cells", "cells_without_a_result": 0, "barrier_standard_error_eV": 0.13, "barrier_standard_error_is": "from the difference between a cell's two interfaces", "chemical_potentials_against_the_elements_eV": {"Ga": -0.47, "P": -0.58, "Nb": -0.16}, "cells": [{"contact_face": "(210)", "contact_strains_percent": [5.6, -5.6], "area_angstrom2": 59.4, "formula": "Ga42Nb32P37", "electron_barrier_eV": 0.99, "hole_barrier_eV": 1.24, "interface_energy_J_per_m2": 0.55, "rough_electron_barriers_at_the_semiconductors_upper_and_lower_faces_from_the_field_in_its_middle_eV": [1.21, 0.78], "depth_of_the_deepest_atom_whose_bonding_differs_from_the_bulks_angstrom": 4.1, "k_mesh": [6, 4, 1], "largest_force_eV_per_angstrom": 0.093, "relaxation_settled": true, "thickest_mixed_layer_angstrom": 1.9, "contact_atoms": 42, "contact_atoms_over_3.6_angstrom_from_the_semiconductors": 22, "structure_from_the_learned_potential": {"lattice_angstrom": [[3.854, 3.854, 0.0], [-7.707, 7.707, 0.0], [-1.17, 4.849, 35.2]], "species": ["Nb", "Ga", "Nb", "Ga", "Nb", "Nb", "Nb", "Nb", "Nb", "Ga", "P", "P", "P", "P", "Nb", "Ga", "Ga", "Ga", "Ga", "P", "P", "P", "P", "Ga", "Ga", "Ga", "Ga", "P", "P", "P", "P", "Ga", "Ga", "Ga", "Ga", "P", "P", "P", "P", "Ga", "Ga", "Ga", "Ga", "P", "P", "P", "P", "Ga", "Ga", "Ga", "Ga", "P", "P", "P", "P", "Ga", "Ga", "Ga", "Ga", "P", "P", "P", "P", "Ga", "Ga", "Ga", "Ga", "P", "P", "P", "P", "Ga", "Ga", "Ga", "Nb", "Ga", "P", "P", "P", "P", "P", "Nb", "Nb", "Nb", "Nb", "Nb", "Ga", "Nb", "Ga", "Nb", "Ga", "Nb", "Nb", "Nb", "Nb", "Nb", "Ga", "Nb", "Nb", "Ga", "Nb", "Nb", "Nb", "Nb", "Ga", "Nb", "Nb", "Ga", "Nb", "Nb", "Nb"], "cartesian_positions_angstrom": [[-2.086, 2.52, -14.034], [-5.124, 5.648, -13.656], [-0.497, 0.958, -12.925], [-5.422, 9.88, -12.42], [-0.789, 7.057, -12.428], [-2.564, 5.043, -12.342], [0.176, 4.002, -12.19], [-3.532, 7.9, -12.114], [-6.562, 7.19, -11.712], [-2.261, 2.491, -11.343], [-4.706, 5.586, -11.185], [0.241, 1.906, -10.543], [-0.703, 5.467, -10.468], [-3.923, 9.488, -10.169], [-0.115, 7.68, -9.531], [-2.44, 5.87, -8.851], [-5.785, 5.864, -8.849], [-1.727, 1.985, -8.928], [1.915, 1.947, -8.848], [-1.863, 7.736, -7.492], [-1.949, 3.874, -7.506], [1.913, 3.913, -7.571], [-5.786, 7.746, -7.473], [3.822, 3.853, -6.138], [0.032, 3.871, -6.144], [-3.801, 3.828, -6.069], [-3.869, 7.719, -6.117], [0.0, 1.927, -4.769], [0.0, 5.781, -4.769], [-3.854, 5.781, -4.769], [-3.854, 9.634, -4.769], [-1.927, 9.634, -3.406], [1.927, 1.927, -3.406], [-1.927, 1.927, -3.406], [-1.927, 5.781, -3.406], [-5.781, 7.708, -2.044], [1.927, 3.854, -2.044], [-1.927, 3.854, -2.044], [-1.927, 7.708, -2.044], [-3.854, 3.854, -0.681], [-3.854, 7.708, -0.681], [3.854, 3.854, -0.681], [0.0, 3.854, -0.681], [-3.854, 5.781, 0.681], [-3.854, 9.634, 0.681], [0.0, 1.927, 0.681], [0.0, 5.781, 0.681], [-1.927, 1.927, 2.044], [-1.927, 5.781, 2.044], [-5.781, 5.781, 2.044], [-5.781, 9.634, 2.044], [-1.927, 3.854, 3.406], [-1.927, 7.708, 3.406], [-5.781, 7.708, 3.406], [1.927, 3.854, 3.406], [3.854, 3.854, 4.769], [0.0, 3.854, 4.769], [0.0, 7.708, 4.769], [-3.854, 7.708, 4.769], [0.015, 1.935, 6.127], [-0.011, 5.797, 6.158], [-3.91, 5.762, 6.102], [-3.82, 9.626, 6.159], [-2.018, 5.84, 7.432], [-5.764, 9.594, 7.477], [-1.904, 2.011, 7.486], [-5.747, 5.763, 7.574], [2.013, 3.882, 8.746], [-1.949, 7.647, 8.88], [-5.717, 7.695, 8.93], [-1.902, 3.978, 8.932], [0.131, 3.924, 10.064], [-3.842, 11.567, 10.141], [-3.848, 7.964, 10.351], [-1.666, 6.236, 10.973], [-2.734, 3.008, 11.01], [-0.152, 1.925, 11.372], [-4.427, 4.558, 11.647], [-3.903, 9.918, 11.836], [-0.111, 4.828, 12.47], [-3.32, 7.087, 12.829], [1.424, 2.93, 12.989], [-1.697, 2.021, 13.4], [-5.557, 5.792, 13.423], [-2.609, 4.772, 13.561], [-0.764, 6.866, 13.725], [-7.419, 7.869, 13.698], [-4.764, 8.932, 14.156], [-0.143, 4.308, 14.926], [-3.198, 7.4, 15.396], [-4.35, 4.725, 15.916], [-6.33, 6.618, 15.891], [-2.404, 2.744, 15.892], [2.399, 3.743, 15.865], [0.453, 1.826, 15.885], [-1.695, 5.854, 16.548], [-4.761, 8.94, 17.041], [-0.115, 4.32, 17.705], [-7.029, 7.366, 18.196], [-1.283, 1.614, 18.231], [-4.196, 6.426, 18.246], [-2.252, 8.362, 18.245], [-3.244, 3.568, 18.285], [1.402, 2.766, 18.763], [-1.674, 5.848, 19.425], [-4.709, 8.942, 19.947], [-3.977, 4.262, 20.558], [-5.912, 6.227, 20.578], [-1.078, 3.346, 20.594], [0.854, 5.293, 20.612], [-0.174, 0.507, 20.588]]}, "structure_relaxed_in_r2scan": {"lattice_angstrom": [[3.854, 3.854, 0.0], [-7.707, 7.707, 0.0], [-1.083, 4.762, 35.222]], "species": ["Nb", "Ga", "Nb", "Ga", "Nb", "Nb", "Nb", "Nb", "Nb", "Ga", "P", "P", "P", "P", "Nb", "Ga", "Ga", "Ga", "Ga", "P", "P", "P", "P", "Ga", "Ga", "Ga", "Ga", "P", "P", "P", "P", "Ga", "Ga", "Ga", "Ga", "P", "P", "P", "P", "Ga", "Ga", "Ga", "Ga", "P", "P", "P", "P", "Ga", "Ga", "Ga", "Ga", "P", "P", "P", "P", "Ga", "Ga", "Ga", "Ga", "P", "P", "P", "P", "Ga", "Ga", "Ga", "Ga", "P", "P", "P", "P", "Ga", "Ga", "Ga", "Nb", "Ga", "P", "P", "P", "P", "P", "Nb", "Nb", "Nb", "Nb", "Nb", "Ga", "Nb", "Ga", "Nb", "Ga", "Nb", "Nb", "Nb", "Nb", "Nb", "Ga", "Nb", "Nb", "Ga", "Nb", "Nb", "Nb", "Nb", "Ga", "Nb", "Nb", "Ga", "Nb", "Nb", "Nb"], "cartesian_positions_angstrom": [[-2.144, 2.541, -14.077], [-5.126, 5.697, -13.675], [-0.506, 0.977, -12.937], [-5.418, 9.937, -12.423], [-0.818, 7.064, -12.471], [-2.616, 5.036, -12.364], [0.175, 3.997, -12.166], [-3.539, 7.931, -12.143], [-6.577, 7.19, -11.693], [-2.272, 2.458, -11.365], [-4.739, 5.53, -11.2], [0.254, 1.873, -10.535], [-0.81, 5.49, -10.512], [-3.86, 9.41, -10.119], [-0.07, 7.678, -9.565], [-2.425, 5.874, -8.774], [-5.722, 5.865, -8.859], [-1.682, 1.958, -8.97], [1.949, 1.954, -8.872], [-1.881, 7.746, -7.476], [-1.938, 3.839, -7.501], [1.916, 3.907, -7.57], [-5.792, 7.747, -7.482], [3.824, 3.851, -6.145], [0.033, 3.868, -6.15], [-3.813, 3.825, -6.092], [-3.885, 7.724, -6.122], [0.0, 1.927, -4.769], [0.0, 5.781, -4.769], [-3.854, 5.781, -4.769], [-3.854, 9.634, -4.769], [-1.927, 9.634, -3.406], [1.927, 1.927, -3.406], [-1.927, 1.927, -3.406], [-1.927, 5.781, -3.406], [-5.781, 7.708, -2.044], [1.927, 3.854, -2.044], [-1.927, 3.854, -2.044], [-1.927, 7.708, -2.044], [-3.854, 3.854, -0.681], [-3.854, 7.708, -0.681], [3.854, 3.854, -0.681], [0.0, 3.854, -0.681], [-3.854, 5.781, 0.681], [-3.854, 9.634, 0.681], [0.0, 1.927, 0.681], [0.0, 5.781, 0.681], [-1.927, 1.927, 2.044], [-1.927, 5.781, 2.044], [-5.781, 5.781, 2.044], [-5.781, 9.634, 2.044], [-1.927, 3.854, 3.406], [-1.927, 7.708, 3.406], [-5.781, 7.708, 3.406], [1.927, 3.854, 3.406], [3.854, 3.854, 4.769], [0.0, 3.854, 4.769], [0.0, 7.708, 4.769], [-3.854, 7.708, 4.769], [0.005, 1.939, 6.124], [-0.007, 5.797, 6.154], [-3.904, 5.765, 6.096], [-3.82, 9.63, 6.149], [-2.009, 5.852, 7.441], [-5.771, 9.609, 7.472], [-1.904, 2.017, 7.508], [-5.748, 5.766, 7.57], [1.998, 3.88, 8.756], [-1.963, 7.664, 8.856], [-5.739, 7.706, 8.907], [-1.943, 3.989, 8.949], [0.11, 3.93, 10.069], [-3.851, 11.56, 10.155], [-3.872, 7.93, 10.337], [-1.72, 6.227, 10.968], [-2.798, 3.024, 11.053], [-0.185, 1.922, 11.358], [-4.471, 4.609, 11.572], [-3.966, 9.863, 11.782], [-0.156, 4.825, 12.425], [-3.396, 7.058, 12.864], [1.389, 2.925, 12.979], [-1.698, 2.04, 13.425], [-5.613, 5.81, 13.383], [-2.608, 4.775, 13.54], [-0.758, 6.876, 13.676], [-7.406, 7.897, 13.705], [-4.78, 8.924, 14.125], [-0.127, 4.352, 14.92], [-3.148, 7.43, 15.385], [-4.342, 4.727, 15.893], [-6.333, 6.592, 15.878], [-2.379, 2.746, 15.887], [2.397, 3.769, 15.843], [0.424, 1.854, 15.858], [-1.721, 5.834, 16.558], [-4.749, 8.945, 17.036], [-0.02, 4.337, 17.728], [-6.988, 7.353, 18.195], [-1.26, 1.603, 18.236], [-4.176, 6.402, 18.234], [-2.225, 8.309, 18.221], [-3.217, 3.572, 18.285], [1.36, 2.695, 18.752], [-1.629, 5.81, 19.428], [-4.65, 8.893, 19.938], [-3.935, 4.206, 20.59], [-5.87, 6.16, 20.566], [-1.013, 3.293, 20.614], [0.914, 5.233, 20.644], [-0.112, 0.48, 20.579]]}}, {"contact_face": "(100)", "contact_strains_percent": [5.6, 5.6], "area_angstrom2": 59.4, "formula": "Ga44Nb38P36", "electron_barrier_eV": 0.93, "hole_barrier_eV": 1.3, "interface_energy_J_per_m2": 0.53, "rough_electron_barriers_at_the_semiconductors_upper_and_lower_faces_from_the_field_in_its_middle_eV": [1.09, 0.77], "k_mesh": [4, 4, 1], "largest_force_eV_per_angstrom": 0.102, "relaxation_settled": true, "thickest_mixed_layer_angstrom": 0.4, "contact_atoms": 50, "contact_atoms_over_3.6_angstrom_from_the_semiconductors": 32, "structure_from_the_learned_potential": {"lattice_angstrom": [[7.707, 0.0, 0.0], [0.0, 7.707, 0.0], [-1.569, 0.1, 38.368]], "species": ["Nb", "Nb", "Ga", "Nb", "Ga", "Nb", "Nb", "Nb", "Nb", "Nb", "P", "P", "P", "P", "Nb", "Ga", "Ga", "Ga", "Ga", "P", "P", "P", "P", "Ga", "Ga", "Ga", "Ga", "P", "P", "P", "P", "Ga", "Ga", "Ga", "Ga", "P", "P", "P", "P", "Ga", "Ga", "Ga", "Ga", "P", "P", "P", "P", "Ga", "Ga", "Ga", "Ga", "P", "P", "P", "P", "Ga", "Ga", "Ga", "Ga", "P", "P", "P", "P", "Ga", "Ga", "Ga", "Ga", "P", "P", "P", "P", "Ga", "Ga", "Ga", "Ga", "Nb", "P", "P", "P", "P", "Nb", "Nb", "Nb", "Nb", "Ga", "Ga", "Nb", "Nb", "Ga", "Nb", "Nb", "Ga", "Nb", "Nb", "Nb", "Nb", "Ga", "Ga", "Nb", "Nb", "Nb", "Nb", "Nb", "Nb", "Ga", "Ga", "Nb", "Nb", "Nb", "Nb", "Nb", "Nb", "Ga", "Ga", "Nb", "Nb", "Nb", "Nb"], "cartesian_positions_angstrom": [[6.283, 0.949, -13.852], [2.36, 4.782, -13.85], [0.648, 6.812, -12.905], [1.466, 1.87, -12.749], [4.349, 2.945, -12.847], [7.213, 3.852, -12.651], [5.251, 5.741, -12.621], [3.406, 7.688, -12.553], [6.267, 0.756, -11.317], [1.954, 4.631, -11.264], [7.227, 5.975, -10.81], [3.595, 1.92, -10.649], [0.343, 2.404, -10.523], [3.838, 6.17, -10.451], [1.618, 7.682, -10.392], [5.766, 1.986, -9.026], [5.702, 5.894, -8.926], [2.002, 2.058, -8.785], [1.981, 5.641, -8.755], [5.778, 3.897, -7.625], [5.77, 0.074, -7.523], [1.886, 7.682, -7.502], [1.993, 3.832, -7.334], [3.973, 3.854, -6.079], [3.865, 0.003, -6.144], [-0.058, 3.853, -6.122], [-0.044, -0.0, -6.124], [3.854, 5.781, -4.769], [3.854, 1.927, -4.769], [0.0, 5.781, -4.769], [0.0, 1.927, -4.769], [5.781, 1.927, -3.406], [5.781, 5.781, -3.406], [1.927, 1.927, -3.406], [1.927, 5.781, -3.406], [5.781, 3.854, -2.044], [5.781, 0.0, -2.044], [1.927, 3.854, -2.044], [1.927, 0.0, -2.044], [0.0, 0.0, -0.681], [0.0, 3.854, -0.681], [3.854, 0.0, -0.681], [3.854, 3.854, -0.681], [0.0, 1.927, 0.681], [0.0, 5.781, 0.681], [3.854, 1.927, 0.681], [3.854, 5.781, 0.681], [1.927, 5.781, 2.044], [1.927, 1.927, 2.044], [5.781, 5.781, 2.044], [5.781, 1.927, 2.044], [1.927, 0.0, 3.406], [1.927, 3.854, 3.406], [5.781, 0.0, 3.406], [5.781, 3.854, 3.406], [3.854, 3.854, 4.769], [3.854, 0.0, 4.769], [7.708, 3.854, 4.769], [7.708, 0.0, 4.769], [3.842, 5.781, 6.143], [3.862, 1.926, 6.164], [7.71, 5.79, 6.129], [7.72, 1.915, 6.113], [5.783, 5.803, 7.48], [5.832, 1.874, 7.495], [1.907, 1.937, 7.506], [1.917, 5.774, 7.513], [1.652, 3.854, 8.839], [5.851, 3.847, 8.838], [1.945, 0.009, 8.883], [5.815, 7.684, 8.907], [3.789, 3.747, 9.754], [0.043, 0.002, 10.253], [3.875, 0.055, 10.247], [6.467, 4.064, 11.125], [1.811, 3.937, 11.441], [3.798, 5.709, 11.468], [0.116, 2.028, 11.513], [3.675, 1.962, 11.687], [0.21, 5.834, 11.866], [5.672, 5.774, 13.228], [7.487, 0.184, 13.274], [3.82, 3.874, 13.403], [1.812, 1.968, 13.428], [2.739, 6.811, 13.416], [6.585, 2.896, 13.502], [0.832, 4.884, 14.304], [4.71, 0.982, 14.286], [6.581, 6.81, 15.71], [1.711, 0.043, 15.726], [3.748, 5.83, 15.756], [2.708, 3.016, 15.815], [5.617, 3.97, 15.765], [7.585, 1.942, 15.807], [0.784, 4.9, 16.994], [4.657, 1.047, 16.939], [6.58, 2.96, 18.234], [2.74, 6.818, 18.216], [3.737, 3.964, 18.253], [7.59, 0.101, 18.223], [1.753, 1.955, 18.254], [5.605, 5.823, 18.224], [0.812, 4.891, 19.466], [4.667, 1.029, 19.436], [2.748, 2.958, 20.719], [6.571, 6.817, 20.71], [7.589, 1.967, 20.704], [3.728, 5.82, 20.713], [1.766, 0.112, 20.715], [5.585, 3.958, 20.711], [0.796, 4.873, 21.962], [4.659, 1.042, 21.975], [6.585, 2.988, 23.198], [2.746, 6.81, 23.237], [3.758, 3.964, 23.183], [7.605, 0.13, 23.126], [1.754, 1.986, 23.178], [5.617, 5.826, 23.226]]}, "structure_relaxed_in_r2scan": {"lattice_angstrom": [[7.707, 0.0, 0.0], [0.0, 7.707, 0.0], [-1.508, 0.09, 38.35]], "species": ["Nb", "Nb", "Ga", "Nb", "Ga", "Nb", "Nb", "Nb", "Nb", "Nb", "P", "P", "P", "P", "Nb", "Ga", "Ga", "Ga", "Ga", "P", "P", "P", "P", "Ga", "Ga", "Ga", "Ga", "P", "P", "P", "P", "Ga", "Ga", "Ga", "Ga", "P", "P", "P", "P", "Ga", "Ga", "Ga", "Ga", "P", "P", "P", "P", "Ga", "Ga", "Ga", "Ga", "P", "P", "P", "P", "Ga", "Ga", "Ga", "Ga", "P", "P", "P", "P", "Ga", "Ga", "Ga", "Ga", "P", "P", "P", "P", "Ga", "Ga", "Ga", "Ga", "Nb", "P", "P", "P", "P", "Nb", "Nb", "Nb", "Nb", "Ga", "Ga", "Nb", "Nb", "Ga", "Nb", "Nb", "Ga", "Nb", "Nb", "Nb", "Nb", "Ga", "Ga", "Nb", "Nb", "Nb", "Nb", "Nb", "Nb", "Ga", "Ga", "Nb", "Nb", "Nb", "Nb", "Nb", "Nb", "Ga", "Ga", "Nb", "Nb", "Nb", "Nb"], "cartesian_positions_angstrom": [[6.237, 1.029, -13.925], [2.349, 4.819, -13.904], [0.595, 6.903, -12.946], [1.457, 1.948, -12.781], [4.386, 3.002, -12.808], [7.191, 3.927, -12.694], [5.273, 5.814, -12.721], [3.372, 7.756, -12.611], [6.239, 0.862, -11.345], [1.858, 4.746, -11.281], [7.153, 6.038, -10.85], [3.625, 1.856, -10.751], [0.336, 2.463, -10.563], [3.798, 6.189, -10.54], [1.524, 7.681, -10.41], [5.795, 1.913, -8.975], [5.649, 5.867, -8.981], [2.045, 2.125, -8.888], [1.938, 5.641, -8.746], [5.776, 3.874, -7.625], [5.768, 0.02, -7.499], [1.905, 7.715, -7.564], [1.988, 3.827, -7.336], [3.966, 3.851, -6.092], [3.852, -0.0, -6.159], [-0.062, 3.85, -6.134], [-0.019, 0.001, -6.15], [3.854, 5.781, -4.769], [3.854, 1.927, -4.769], [0.0, 5.781, -4.769], [0.0, 1.927, -4.769], [5.781, 1.927, -3.406], [5.781, 5.781, -3.406], [1.927, 1.927, -3.406], [1.927, 5.781, -3.406], [5.781, 3.854, -2.044], [5.781, 0.0, -2.044], [1.927, 3.854, -2.044], [1.927, 0.0, -2.044], [0.0, 0.0, -0.681], [0.0, 3.854, -0.681], [3.854, 0.0, -0.681], [3.854, 3.854, -0.681], [0.0, 1.927, 0.681], [0.0, 5.781, 0.681], [3.854, 1.927, 0.681], [3.854, 5.781, 0.681], [1.927, 5.781, 2.044], [1.927, 1.927, 2.044], [5.781, 5.781, 2.044], [5.781, 1.927, 2.044], [1.927, 0.0, 3.406], [1.927, 3.854, 3.406], [5.781, 0.0, 3.406], [5.781, 3.854, 3.406], [3.854, 3.854, 4.769], [3.854, 0.0, 4.769], [7.708, 3.854, 4.769], [7.708, 0.0, 4.769], [3.84, 5.781, 6.145], [3.856, 1.926, 6.163], [7.693, 5.79, 6.125], [7.713, 1.918, 6.116], [5.773, 5.802, 7.504], [5.82, 1.879, 7.511], [1.898, 1.948, 7.524], [1.9, 5.766, 7.513], [1.614, 3.867, 8.849], [5.851, 3.848, 8.868], [1.923, 0.0, 8.881], [5.794, 7.69, 8.914], [3.743, 3.712, 9.718], [0.018, -0.008, 10.269], [3.847, 0.051, 10.261], [6.383, 4.005, 11.186], [1.858, 3.954, 11.556], [3.852, 5.68, 11.435], [0.12, 2.001, 11.518], [3.69, 1.94, 11.692], [0.192, 5.785, 11.863], [5.702, 5.756, 13.228], [7.57, 0.134, 13.263], [3.896, 3.854, 13.424], [1.837, 1.954, 13.418], [2.787, 6.706, 13.374], [6.616, 2.807, 13.508], [0.858, 4.852, 14.265], [4.716, 0.904, 14.305], [6.645, 6.807, 15.701], [1.746, 0.046, 15.658], [3.851, 5.85, 15.76], [2.785, 2.96, 15.816], [5.685, 4.026, 15.713], [7.626, 1.883, 15.825], [0.852, 4.888, 16.921], [4.757, 1.04, 16.906], [6.606, 2.995, 18.214], [2.756, 6.844, 18.184], [3.758, 4.014, 18.23], [7.631, 0.139, 18.198], [1.721, 1.969, 18.215], [5.594, 5.825, 18.169], [0.828, 4.916, 19.429], [4.657, 1.069, 19.419], [2.738, 2.948, 20.698], [6.58, 6.79, 20.666], [7.61, 1.934, 20.685], [3.746, 5.772, 20.672], [1.715, 0.116, 20.678], [5.554, 3.986, 20.685], [0.826, 4.862, 21.897], [4.694, 1.024, 21.878], [6.609, 3.019, 23.165], [2.751, 6.85, 23.187], [3.762, 4.037, 23.106], [7.65, 0.178, 23.031], [1.782, 2.006, 23.206], [5.596, 5.847, 23.211]]}}], "notes_on_the_results": {"notes": ["in 1 of its 2 cells the two crystals have mixed, so the interface isn't abrupt: the barrier there is that of the mixed layer found, and not of the contact's own crystal and face, and the interface energy includes the heat of that reaction, as far as this thin cell and short search let it go", "the search could add or remove atoms at the chemical potentials given, as if from a reservoir, and the interface energy includes what that gained; had the two crystals been their only source, with pure elements left over, the same cells would give 0.87 J/m², or less if those elements reacted in turn"]}, "run_times": ["structure search with the learned potential PET-MAD, 2 runs (111 to 118 atoms): 568 to 740 s each on 16 vCPUs (AMD EPYC).", "r²SCAN relaxation in our DFT code, 2 runs (111 to 118 atoms): 163 to 189 s each on 16 vCPUs (AMD EPYC).", "r²SCAN single point in our DFT code (111 atoms): 664 s on 16 vCPUs (AMD EPYC).", "r²SCAN single point in our DFT code (118 atoms): 173 s on 16 vCPUs (AMD EPYC)."]}